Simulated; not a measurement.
{"formula": "Ti2I5Br", "space_group": "Amm2", "property": "Bader charges", "method": {"name": "r²SCAN+U+rVV10 (U = 1.4 eV on Ti), with Bader's analysis of the density", "program": "our DFT code", "known_error": "In our tests on over 100 crystals, our DFT code's and VASP's mean charges of an element differed by 0.01 e in the median, and by about 0.3 e at most, in perchlorates, where our DFT code's match a calculation with all the electrons."}, "notes": ["A Bader charge is not an oxidation state: in a salt it's usually smaller, and in an alloy it also counts how the atoms share the space.", "Our own script averages the atoms' charges, and gives any maximum of the density on a bond between two like atoms of a non-metal or metalloid to those atoms.", "The values leave out spin–orbit coupling.", "The remaining notes are on the crystal's structure and ground state.", "In our tests on five chlorides and bromides, the gap in r²SCAN with a U was up to 1.5 eV too narrow.", "r²SCAN+U+rVV10 can choose the wrong magnetic order, or give one to a crystal that really has none.", "A U can give moments to a compound with one d electron that really has none, as it does the metal SrVO₃, and VO₂, whose ions really pair."], "values": {"mean_charges_e": {"Ti": 1.65, "I": -0.53, "Br": -0.62}, "mean_basin_volumes_Å3": {"Ti": 11.1, "I": 45.6, "Br": 37.4}}, "structure": {"cell": {"a": 6.628, "b": 12.375, "c": 7.025}, "sites": [["Ti", "4c", 0.2586, 0, 0], ["I", "2a", 0, 0, 0.3177], ["I", "4d", 0, 0.1556, 0.833], ["I", "4e", 0.5, 0.1605, 0.1672], ["Br", "2b", 0.5, 0, 0.7091]], "relaxed_in": "r²SCAN+U+rVV10 (U = 1.4 eV on Ti)", "starting_structure": "a calculated one from the Open Quantum Materials Database"}, "ground_state": {"method": "r²SCAN+U+rVV10", "program": "our DFT code", "energy_above_hull_meV_per_atom": 26, "magnetic_order": "antiferromagnetic"}, "run_times": {"this_property": ["Our DFT code, r²SCAN+U+rVV10 single point with Bader charges (16 atoms, 96 k-points, spin-polarised): 4.0 min on 16 vCPUs (Intel Xeon)."]}}